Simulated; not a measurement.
{"material": "amorphous Zr₆₅Ba₁₉Ti₁₆ oxide", "family": "amorphous high-κ oxides", "design": {"base": "Zr", "second": "Ti", "second_percent": 16, "third": "Ba", "third_percent": 19, "fourth": null, "fourth_percent": 0, "nitrogen": 0}, "nominal_atomic_percent": {"Ba": 6.76, "O": 64.41, "Ti": 5.69, "Zr": 23.13}, "method": "One cell of this glass, which learned potentials quenched from the melt and DFT then relaxed. One cell's values scatter about the glass's. Springs kept the hot anions from pairing. So fast a quench leaves more disorder than a real glass has, and the composition may really crystallise or unmix. VASP then calculated the cells in r²SCAN+rVV10 at one k-point, without spin. A cell counts as relaxed if no force is over 0.15 eV/Å. A learned potential proposes how the ions follow a strain or a field, and directions in which it slides are pinned. That can leave one cell's modulus a fifth too high. The moduli are Voigt's averages, an upper bound. Neighbours are counted within 1.32 times the cation's usual distance to its three nearest anions, and their means are over the cations. The mean bond length averages each kind of bond's median. The formation energy is from the elements' crystals and molecules, whose runs had their own cutoff and k-meshes, with no correction. The electrons' responses are plain r²SCAN's. The spectrum is of independent electrons on a finer mesh, with the empty bands raised by HSE06's shift. Tauc's line is fitted where α is 30,000 to 200,000 per cm, and no gap is given where it ends well below the cells' lowest transitions. The index is at 633 nm, from ε∞ in a finite field, with that spectrum's dispersion.", "check_against_measurements": {"summary": "Against measurements on dense films and bulk glasses of oxides and oxynitrides, this method's mean error, and its root-mean-square error in a change, were: density 1% low and 5% (45 cases); Young's modulus 18% low and 21% (29 cases); index 1% high and 3% (34 cases); dielectric constant κ 3% low and 37% (76 cases); Tauc gap 13% low and 23% (31 cases, and 1 with no value). Over amorphous materials of all sorts, they were 1% high and 2% for 50 bond lengths, and 1% high and 13% for 53 coordination numbers. No formation energy or thermal conductivity was compared.", "properties": {"density": {"bar": "met", "least_change_taken_as_resolved": "12%"}, "Young's modulus": {"bar": "missed, with an error in a change of 21% (23% among films), against a bar of 11% and 64% for predicting no change", "least_change_taken_as_resolved": "26%"}, "refractive index": {"bar": "missed, with an error in a change of 4.1% among films, against a bar of 3.5% and 19% for predicting no change", "least_change_taken_as_resolved": "7%"}, "dielectric constant κ": {"bar": "missed, with an error in a change of 37% (45% among films), against a bar of 15% and 90% for predicting no change", "least_change_taken_as_resolved": "57%"}, "Tauc gap": {"bar": "missed, with an error in a change of 23%, against a bar of 9% and 39% for predicting no change", "least_change_taken_as_resolved": "26%"}, "mean bond length": {"bar": "missed, with an error in a change of 2.7% among films, against a bar of 2% and 22% for predicting no change", "least_change_taken_as_resolved": "4%"}, "mean coordination number": {"bar": "missed, with an error in a change of 13% (15% among films), against a bar of 10% and 69% for predicting no change", "least_change_taken_as_resolved": "17%"}}}, "known_limit": "In the comparison with measurements, five of nine films with much La or Zr had a calculated κ of 1.6 to 1.8 times the measured one, though two of LaLuO₃ had a third too little. So a rise in κ that comes from adding either may not be real.", "atoms_in_the_cell": {"Ba": 7, "O": 65, "Ti": 6, "Zr": 23}, "density_g_per_cm3": 5.289, "youngs_modulus_gpa": 93.106, "mean_coordination": 6.556, "mean_bond_length_angstrom": 2.275, "formation_energy_ev_per_atom": -3.547, "static_dielectric_constant": 23.804, "refractive_index": 2.138, "tauc_gap_ev": 4.802, "bulk_modulus_gpa": 80.938, "shear_modulus_gpa": 35.583, "electronic_dielectric_constant": 4.405, "hse06_gap_between_levels_at_gamma_ev": 4.369, "failures": [], "structure_from_the_learned_potential": {"cubic_cell_side_angstrom": 11.155, "positions_angstrom": {"Ba": [[2.352, 1.321, 1.356], [6.119, 0.203, 4.344], [0.568, 1.67, 5.336], [4.0, 4.845, 10.506], [10.783, 10.765, 9.36], [8.119, 7.393, 8.671], [7.635, 3.326, 5.089]], "O": [[5.715, 3.379, 3.085], [10.849, 5.881, 2.87], [0.272, 5.581, 6.605], [0.384, 10.84, 3.025], [1.052, 7.805, 2.047], [4.511, 9.968, 5.436], [0.711, 2.937, 7.901], [6.217, 1.469, 7.816], [6.287, 5.34, 4.707], [5.944, 7.193, 6.846], [3.635, 4.161, 6.236], [7.348, 0.82, 0.884], [1.777, 4.338, 4.475], [6.402, 5.428, 1.071], [5.615, 6.957, 9.702], [8.657, 6.257, 6.27], [9.714, 8.896, 1.974], [0.175, 5.583, 9.361], [10.274, 8.486, 4.682], [8.353, 3.305, 1.525], [6.938, 9.467, 10.364], [3.283, 7.802, 6.275], [7.041, 3.148, 10.574], [4.61, 9.194, 0.362], [10.023, 0.595, 0.655], [8.49, 6.716, 3.708], [6.753, 9.202, 1.821], [9.994, 3.053, 10.474], [2.778, 1.708, 3.878], [4.446, 6.943, 1.472], [10.598, 8.327, 7.769], [7.965, 9.851, 7.747], [5.987, 7.613, 3.758], [7.694, 8.791, 5.285], [9.094, 3.006, 7.27], [1.951, 9.453, 8.341], [10.321, 11.112, 6.681], [6.263, 4.019, 7.482], [3.001, 8.915, 3.057], [3.542, 4.477, 2.461], [8.539, 4.841, 9.134], [5.093, 0.195, 10.291], [9.97, 5.243, 0.773], [8.579, 10.709, 3.607], [1.593, 9.995, 5.357], [0.765, 3.651, 1.858], [2.165, 9.96, 0.421], [2.108, 0.643, 9.706], [9.97, 1.882, 3.188], [1.218, 6.94, 4.586], [3.626, 6.224, 4.173], [5.145, 2.246, 5.436], [2.737, 1.058, 7.115], [1.756, 5.874, 0.659], [2.678, 6.252, 8.079], [8.271, 1.021, 9.514], [8.235, 7.032, 0.169], [0.03, 8.082, 10.517], [9.897, 4.249, 4.551], [3.884, 2.94, 8.674], [4.664, 9.597, 8.27], [1.901, 3.163, 10.329], [5.118, 0.544, 1.961], [2.943, 7.903, 10.008], [4.396, 2.725, 0.48]], "Ti": [[7.106, 6.85, 5.402], [2.249, 2.154, 8.699], [5.935, 10.612, 0.736], [4.884, 2.927, 7.126], [9.895, 0.197, 2.515], [8.786, 1.783, 0.02]], "Zr": [[10.413, 7.317, 1.042], [2.959, 10.272, 6.705], [8.139, 4.879, 0.019], [6.021, 2.45, 1.296], [0.913, 9.028, 3.756], [10.458, 4.36, 7.923], [1.042, 7.515, 8.858], [10.279, 6.278, 4.85], [7.581, 2.9, 8.574], [2.358, 5.801, 6.013], [2.78, 8.117, 0.957], [4.402, 7.552, 8.121], [9.505, 9.457, 6.389], [8.13, 8.661, 3.274], [1.815, 5.596, 2.863], [4.194, 8.223, 4.456], [3.349, 10.146, 9.96], [3.708, 3.273, 4.254], [6.641, 10.811, 8.865], [5.318, 5.548, 2.883], [10.077, 3.878, 2.592], [6.177, 7.674, 0.381], [0.558, 4.353, 11.021]]}}, "structure_relaxed_by_dft": {"cubic_cell_side_angstrom": 11.126, "positions_angstrom": {"Ba": [[2.293, 1.34, 1.335], [6.078, 0.23, 4.247], [0.564, 1.69, 5.296], [3.971, 4.849, 10.488], [10.737, 10.765, 9.295], [8.137, 7.393, 8.661], [7.653, 3.246, 5.078]], "O": [[5.69, 3.334, 3.071], [10.837, 5.866, 2.872], [0.325, 5.633, 6.593], [0.357, 10.802, 3.029], [1.017, 7.835, 2.019], [4.529, 9.954, 5.397], [0.702, 2.977, 7.835], [6.19, 1.45, 7.81], [6.295, 5.273, 4.695], [5.932, 7.12, 6.841], [3.633, 4.141, 6.217], [7.349, 0.803, 0.945], [1.779, 4.321, 4.465], [6.39, 5.433, 1.086], [5.614, 6.936, 9.689], [8.674, 6.145, 6.291], [9.617, 8.903, 1.944], [0.14, 5.578, 9.313], [10.256, 8.448, 4.646], [8.315, 3.308, 1.535], [6.925, 9.434, 10.348], [3.299, 7.803, 6.263], [6.979, 3.151, 10.558], [4.585, 9.172, 0.358], [10.015, 0.584, 0.667], [8.489, 6.656, 3.716], [6.714, 9.185, 1.842], [9.933, 3.067, 10.472], [2.79, 1.682, 3.856], [4.421, 6.922, 1.472], [10.58, 8.347, 7.698], [7.988, 9.842, 7.746], [6.017, 7.547, 3.743], [7.675, 8.688, 5.326], [9.062, 2.978, 7.257], [1.95, 9.451, 8.304], [10.255, 0.032, 6.621], [6.254, 3.991, 7.451], [3.013, 8.873, 3.062], [3.535, 4.456, 2.446], [8.504, 4.824, 9.111], [5.089, 0.208, 10.267], [9.936, 5.248, 0.788], [8.572, 10.628, 3.714], [1.588, 10.004, 5.369], [0.759, 3.643, 1.841], [2.153, 9.946, 0.418], [2.098, 0.662, 9.667], [9.893, 1.856, 3.178], [1.249, 6.942, 4.554], [3.649, 6.196, 4.173], [5.146, 2.231, 5.422], [2.759, 1.084, 7.09], [1.739, 5.885, 0.644], [2.691, 6.231, 8.063], [8.232, 1.02, 9.52], [8.214, 7.014, 0.171], [11.116, 8.073, 10.449], [9.929, 4.212, 4.57], [3.858, 2.973, 8.662], [4.67, 9.583, 8.241], [1.862, 3.169, 10.285], [5.066, 0.545, 1.916], [2.929, 7.895, 9.963], [4.338, 2.719, 0.475]], "Ti": [[7.118, 6.753, 5.427], [2.228, 2.182, 8.66], [5.908, 10.563, 0.727], [4.872, 2.896, 7.118], [9.834, 0.153, 2.534], [8.766, 1.756, 0.062]], "Zr": [[10.357, 7.334, 1.024], [2.986, 10.266, 6.685], [8.112, 4.856, 0.024], [5.975, 2.428, 1.273], [0.959, 9.005, 3.771], [10.398, 4.387, 7.839], [1.024, 7.508, 8.796], [10.29, 6.265, 4.842], [7.558, 2.891, 8.573], [2.388, 5.79, 5.994], [2.755, 8.089, 0.939], [4.397, 7.526, 8.117], [9.475, 9.475, 6.328], [8.085, 8.599, 3.305], [1.821, 5.573, 2.85], [4.235, 8.189, 4.45], [3.331, 10.14, 9.934], [3.714, 3.256, 4.24], [6.62, 10.778, 8.832], [5.314, 5.511, 2.877], [10.049, 3.873, 2.594], [6.163, 7.647, 0.396], [0.527, 4.367, 10.972]]}}, "run_times": ["melt and quench on the learned potential PET-MAD-S 1.6 (with VASP's single points, to correct its pressure), 6 runs (98 to 101 atoms): 4,266 to 8,882 s each on 4 vCPUs (AMD EPYC, Intel Xeon).", "r²SCAN+rVV10 relaxation in VASP, 6 runs (98 to 101 atoms): 457 to 6,138 s each on 16 vCPUs (AMD EPYC, Intel Xeon).", "r²SCAN response to a field in VASP, 4 runs (98 to 101 atoms): 1,300 to 2,764 s each on 16 vCPUs (AMD EPYC, Intel Xeon).", "r²SCAN+rVV10 force constants in VASP, 4 runs (98 to 101 atoms): 500 to 1,141 s each on 16 vCPUs (AMD EPYC, Intel Xeon).", "r²SCAN+rVV10 elastic constants in VASP, 6 runs (98 to 101 atoms): 917 to 1,548 s each on 16 vCPUs (AMD EPYC, Intel Xeon).", "HSE06 levels in VASP, 4 runs (98 to 101 atoms): 296 to 317 s each on 16 vCPUs (AMD EPYC, Intel Xeon).", "r²SCAN optical spectrum in VASP, 4 runs (98 to 101 atoms): 780 to 1,353 s each on 16 vCPUs (AMD EPYC)."]}